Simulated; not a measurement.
{"formula": "Am2Ti2O5S2", "space_group": "I4/mmm", "property": "electric field gradients and quadrupole couplings", "method": {"name": "r²SCAN", "program": "dft", "known_error": "In our tests on 74 crystals, none a known magnet or with a U, 83 quadrupole couplings lay typically 10% from the measured ones, but small ones can be far off, and in four salts with nearly degenerate d orbitals Fe's Mössbauer splittings were mostly 1.6 to 3 times too large."}, "notes": ["The gradients are for atoms at rest. Vzz is the tensor's principal value of largest size. A coupling is the size of eQVzz/h, for the isotope's tabulated quadrupole moment Q (Stone, IAEA, INDC(NDS)-0833, 2021). A site's number counts its element's sites in the structure's order.", "Spin–orbit coupling is left out, which can move the gradients at and beside Am. In our tests it moved some heavy elements' by next to nothing, and Bi's in Bi₂Se₃ by over half.", "The gradients are those of the magnetic state, whose order, uneven filling of the orbitals or slight distortion can give a site a gradient or an asymmetry that the structure's symmetry forbids. Where it makes a site's atoms differ, the largest is given. An NQR line leaves out the hyperfine field of that order, which would split it.", "The remaining notes are on the crystal's structure and ground state.", "Nearly all the compounds of Am from which the hull is built are copies of like elements' compounds, so a missing competing phase is likelier than usual.", "A partly filled 5f shell has several states in r²SCAN, and a calculation can end in one that is up to 0.1 eV per atom above the lowest, with another gap and another ranking of the magnetic orders. In our tests against measurement, r²SCAN bound trivalent americium too weakly, by about 0.8 eV for each Am atom, and tetravalent by 0.4. So it can make americium divalent where it really isn't.", "The ground state's moments on americium are the spins alone, without the orbital moments that spin–orbit coupling brings. In trivalent americium, the usual kind, the orbital moment cancels the spin, so americium may really have no moment.", "r²SCAN puts the filled 5f levels of americium too high and the empty ones too low, which can close a gap, and then makes its magnetic order unreliable.", "Without a U, r²SCAN can turn an insulating oxide or halide with moments into a metal.", "r²SCAN can give a metal moments that are too large, or that the real one lacks, and can choose the wrong order."], "caution": "The crystal's structure or ground state is in some doubt; see the notes after the results.", "structure": {"cell": {"a": 3.826, "c": 23.062}, "sites": [["Am", "4e", 0, 0, 0.3343], ["Ti", "4e", 0, 0, 0.0779], ["O", "2a", 0, 0, 0], ["O", "8g", 0, 0.5, 0.097], ["S", "4e", 0, 0, 0.2037]], "relaxed_in": "r²SCAN", "starting_structure": "a calculated one, made by putting other elements into a structure from the Materials Project or the Crystallography Open Database, with its cell estimated from like compounds, by learned potentials and a fit to DFT's volumes"}, "values": {"sites": {"Am": {"Vzz_1e21_V_per_m2": null}, "Ti": {"Vzz_1e21_V_per_m2": 2.5, "asymmetry": 0.0, "Vzz_axis": "along c (towards a neighbouring O)", "isotope": "49Ti", "quadrupole_coupling_size_MHz": 15.0, "highest_NQR_line_MHz": 3.21}, "O1": {"Vzz_1e21_V_per_m2": 1.83, "asymmetry": 0.0, "isotope": "17O", "quadrupole_coupling_size_MHz": 1.13, "highest_NQR_line_MHz": 0.34}, "O2": {"Vzz_1e21_V_per_m2": 2.61, "asymmetry": 0.0, "isotope": "17O", "quadrupole_coupling_size_MHz": 1.61, "highest_NQR_line_MHz": 0.484}, "S": {"Vzz_1e21_V_per_m2": 0.38, "asymmetry": 0.0, "isotope": "33S", "quadrupole_coupling_size_MHz": 0.642, "highest_NQR_line_MHz": 0.321}}}, "ground_state": {"method": "r²SCAN", "program": "dft", "energy_above_hull_meV_per_atom": 0, "magnetic_order": "ferromagnetic", "kind_of_order_is_decided_in_this_method": false}, "notes_on_the_results": {"notes": ["In 10²¹ V/m², Vzz comes out as +8.03 (asymmetry 0.00) at Am. That isn't given as a value, since the f shell may be partly filled, and this calculation can't be relied on for which of its orbitals are filled.", "At O1, O2 and S, a coarser mesh of k-points may change the gradient by up to a quarter, or by 0.04 × 10²¹ V/m² where it is small.", "The remaining notes are on the crystal's structure and ground state.", "The magnetic order is undecided, since the lowest states are too close to rank with confidence.", "Spin–orbit coupling takes the ground state's density of states at the Fermi level from 0.06 to 0.08 per eV per atom."]}, "run_times": {"this_property": ["r²SCAN single point with electric field gradients, 2 runs (11 atoms, spin-polarised): 39 s (675 k-points) and 71 s (1,152 k-points) on 16 vCPUs (Intel Xeon)."]}}